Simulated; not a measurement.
{"formula": "ScCu2", "space_group": "I4/mmm", "property": "relaxed structure and ground state", "method": {"name": "B3LYP", "program": "dft", "in_general": "The crystal is relaxed with density functional theory in a plane-wave PAW code, using B3LYP, a hybrid functional that was fitted to molecules, with a fifth of exact exchange, with spin. DFT starts from a learned potential's guess (PET-MAD or PET-OMat) where that lies near the starting structure, and from the starting structure too where the guess goes far. A few collinear magnetic orders are tried wherever a moment survives, and the relaxation keeps the starting symmetry unless such an order lowers it. All this is at 0 K, for perfectly ordered crystals, without zero-point energy, spin–orbit coupling, a Hubbard U or long-range dispersion forces. Here r²SCAN relaxes each crystal first and searches its magnetic orders. B3LYP then relaxes it again on a coarser k-mesh, and its energy is corrected to the usual mesh by the change that r²SCAN shows between the two. In HSE06, where we tested it, that leaves an error of about 2 meV per atom in an insulator, and up to 20 in a metal. Where both functionals give a crystal no moments and a gap of over 0.15 eV, and r²SCAN shows that the coarser mesh displaces its structure, that is corrected in the same way."}, "notes": ["B3LYP began from r²SCAN's result, and ran on a coarser k-mesh. Its energy is corrected to the usual mesh by the change that r²SCAN shows between the two, which in a metal leaves it uncertain by 5 to 20 meV per atom."], "structure": {"cell": {"a": 3.354, "c": 8.376}, "sites": [["Sc", "2a", 0, 0, 0], ["Cu", "4e", 0, 0, 0.3286]], "relaxed_in": "B3LYP", "starting_structure": "a calculated one from the Materials Project", "before_relaxation": {"space_group": "I4/mmm", "cell": {"a": 3.276, "c": 8.326}, "sites": [["Sc", "2a", 0, 0, 0], ["Cu", "4e", 0, 0, 0.3262]]}}, "values": {"volume_Å3_per_atom": 15.71, "density_g_per_cm3": 6.06, "formation_energy_eV_per_atom": -0.324, "band_gap_eV": 0.0, "magnetic_order": "none"}, "notes_on_the_results": {"notes": ["Relaxed ScCu₂: space group I4/mmm, 3 atoms in the primitive cell, 15.71 Å³ per atom, 6.06 g/cm³", "Neighbours: Sc has 10 Cu (2 at 2.75 and 8 at 2.77 Å) and 4 Sc at 3.35 Å. Cu has 5 Cu (4 at 2.71 and 1 at 2.87 Å) and 5 Sc (1 at 2.75 and 4 at 2.77 Å).", "Formation energy: −0.324 eV per atom, from hcp Sc (space group P6_3/mmc, ferromagnetic in the lowest state that our search found in B3LYP, unlike the real metal) and fcc Cu (space group Fm-3m).", "Magnetism: no moments. No lower state with moments came from a search in r²SCAN.", "r²SCAN had relaxed the crystal to 14.83 Å³ per atom.", "Band gap (B3LYP): none, so it is a metal."]}, "run_times": {"this_calculation": ["r²SCAN single point, 6 runs (3 atoms): from 3 s (200 k-points, spin-polarised) to 11 s (864 k-points, spin-polarised, light settings) on 4 vCPUs, summing to 31 s.", "r²SCAN relaxation, 2 runs (3 atoms): 5 s (864 k-points, 7 steps) and 15 s (4,800 k-points, 5 steps) on 4 vCPUs.", "B3LYP relaxation (3 atoms, 512 k-points, 6 steps): 94 min on 16 vCPUs (Intel Xeon).", "Together these used 25 vCPU-hours."]}}